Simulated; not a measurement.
{"material": "amorphous Hf₃₁Al₃₀Ti₂₁Y₁₈ oxide", "nominal_atomic_percent": {"Al": 10.87, "Hf": 11.23, "O": 63.77, "Ti": 7.61, "Y": 6.52}, "how_its_cells_were_made": "The learned potential PET-MAD-S 1.6 cooled 6 melts of about 100 atoms (starting temperature 4000 to 4500 K) at 89 to 98 K/ps, with its pressure corrected to DFT's, to 45% of their starting temperature, and then to 300 K in a few ps. VASP, in r²SCAN+rVV10 without spin, then relaxed each glass's atoms and volume at 0 K. Springs kept the hot anions from pairing. So fast a quench leaves more disorder than a real glass has, and the composition may really crystallise or unmix.", "cell": "Number 6 of 6. One cell's values scatter about the glass's.", "atoms_in_the_cell": {"Al": 10, "Hf": 11, "O": 62, "Ti": 8, "Y": 6}, "structure": {"method": "A learned potential's quench, last relaxed in r²SCAN+rVV10 by our DFT code.", "cubic_cell_side_angstrom": 10.608, "positions_angstrom": {"Al": [[9.91, 6.9, 5.59], [7.65, 3.86, 9.9], [1.38, 5.54, 7.52], [2.05, 3.18, 5.63], [8.42, 8.15, 8.73], [5.01, 2.89, 4.2], [7.14, 7.61, 6.47], [4.13, 5.22, 6.28], [0.56, 1.81, 7.72], [7.43, 3.97, 2.82]], "Hf": [[8.17, 0.8, 9.28], [1.82, 1.87, 2.96], [0.5, 9.74, 4.05], [10.35, 6.27, 10.32], [6.47, 9.43, 0.44], [6.56, 0.33, 3.61], [8.22, 7.47, 2.81], [0.35, 4.89, 3.07], [5.37, 5.39, 1.43], [2.62, 6.89, 2.35], [5.59, 2.0, 0.73]], "O": [[10.48, 8.57, 5.73], [0.8, 3.27, 4.39], [8.97, 2.45, 9.91], [10.26, 0.26, 8.22], [0.91, 5.92, 1.38], [10.53, 0.5, 5.65], [9.19, 3.89, 2.97], [7.03, 7.15, 8.38], [9.72, 9.12, 2.67], [3.24, 2.62, 4.36], [4.35, 3.55, 0.75], [8.38, 6.35, 6.31], [5.85, 7.51, 0.36], [2.0, 1.79, 6.67], [8.22, 8.89, 7.15], [4.39, 8.33, 8.83], [10.15, 3.05, 6.97], [7.03, 7.61, 4.58], [4.83, 0.06, 0.2], [2.09, 7.12, 7.57], [5.53, 8.31, 6.4], [9.02, 7.46, 0.91], [5.19, 1.54, 2.66], [5.07, 3.88, 5.78], [7.98, 1.09, 7.24], [0.77, 8.41, 10.6], [7.7, 2.03, 3.26], [1.33, 2.28, 9.33], [5.67, 4.14, 3.16], [6.13, 5.12, 10.1], [7.29, 5.79, 2.33], [9.77, 6.52, 3.84], [8.51, 9.36, 10.04], [2.9, 9.38, 6.78], [9.98, 7.41, 8.65], [2.53, 4.53, 6.62], [5.69, 1.48, 5.15], [7.95, 3.67, 5.55], [0.06, 5.54, 6.38], [4.62, 0.94, 7.69], [7.16, 3.39, 1.09], [4.57, 5.95, 7.83], [1.71, 8.42, 3.14], [2.19, 0.22, 4.03], [8.97, 5.0, 10.33], [2.49, 10.3, 9.31], [2.19, 5.48, 3.6], [2.5, 1.4, 1.11], [7.42, 0.69, 0.78], [6.97, 9.18, 2.41], [8.14, 10.53, 4.84], [10.57, 1.06, 3.05], [4.64, 6.97, 2.84], [6.48, 2.26, 9.41], [6.42, 10.04, 9.04], [4.92, 9.66, 4.21], [10.42, 0.36, 0.44], [3.52, 5.95, 0.71], [0.88, 3.34, 1.73], [7.66, 4.15, 8.09], [3.95, 6.75, 5.41], [1.13, 5.17, 9.22]], "Ti": [[4.53, 10.27, 8.93], [5.55, 6.65, 9.28], [5.19, 7.9, 4.41], [9.99, 9.13, 0.81], [1.51, 0.8, 10.35], [3.8, 7.84, 7.1], [8.87, 4.49, 6.83], [9.03, 10.38, 6.4]], "Y": [[3.67, 0.48, 5.67], [9.25, 2.11, 1.45], [1.06, 8.95, 8.13], [9.4, 2.22, 4.74], [6.28, 2.56, 7.12], [2.27, 4.06, 0.15]]}}, "density": {"method": "The volume that VASP's r²SCAN+rVV10 gave after the learned potential's quench.", "known_error": "It was 4% from the measured density (root mean square) in 45 oxide glasses and dense films.", "g_per_cm3": 5.76}, "thermal_conductivity": {"method": "Calculated by the harmonic theory of Allen and Feldman, in r²SCAN+rVV10 without spin, by our plane-wave PAW DFT code. That relaxed the cell's atoms again at its volume, to 0.003 eV/Å, and found its force constants by perturbation theory, at 500 eV and Γ. They were interpolated to 4×4×4 wavevectors, with the long-ranged forces of the Born charges. A mode's diffusivity sums its couplings to the others by the heat flux, and we gave that sum's delta function a Gaussian's standard deviation of 1.3 meV, which is four spacings of the lower half of the modes. The modes have Bose–Einstein statistics, and the structure is frozen at every temperature. Anharmonicity, the long free paths of sound waves, any electrons' heat and a film's interfaces are left out.", "known_error": "It usually reads low, and it failed its check on films. For about 55 bulk oxide glasses at room temperature, it gave a median 0.8 of the measured value, and 0.65 to 1.1 for eight in ten. About a quarter of those were measured as diffusivities, which we multiplied by our own heat capacities. For 19 oxide and nitride films the median was 0.8 too, but that range was 0.5 to 1.6, and it predicted the changes between one laboratory's films no better than assuming none. In–Zn and In–Ga–Zn oxides read 0.45 to 0.75, and no oxide of Hf or Zr could be checked. Other temperatures are nearly unchecked, and the cold values can be much lower still, as Si₃N₄'s was at 100 K.", "at_300_k_w_per_m_k": 0.878, "along_x_y_and_z_at_300_k_w_per_m_k": [0.865, 0.912, 0.858], "by_temperature_w_per_m_k": {"100 K": 0.39, "150 K": 0.57, "200 K": 0.706, "250 K": 0.805, "300 K": 0.878, "400 K": 0.971, "500 K": 1.02, "600 K": 1.06}}, "dielectric_response": {"method": "Perturbation theory in r²SCAN+rVV10 by our DFT code, on a shifted 2×2×2 mesh, with the ions' part from the harmonic modes at Γ. One soft mode can dominate that part in a cell.", "known_error": "These weren't themselves checked against measurements. In 356 oxide cells both constants were a median 2% above those of a method in VASP, whose static constant erred by about 25% against measured oxides. That one was 1.6 to 1.8 times too high for five of nine films with much La or Zr, and only 0.4 to 0.6 of the four highest measured constants, those of Nb₂O₅, SrTa₂O₆, LaLuO₃ and a bismuth borate.", "electronic_dielectric_constant": 3.94, "static_dielectric_constant": 15.4, "mean_born_charges_e": {"Al": 3.1, "Hf": 4.83, "O": -2.28, "Ti": 4.27, "Y": 3.83}}, "run_times": ["r²SCAN+rVV10 relaxation, perturbation theory with a field and Allen–Feldman sums in our DFT code (97 atoms): 564 s on 16 vCPUs (AMD EPYC)."]}